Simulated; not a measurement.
{"formula": "ScPtAlSi", "space_group": "C2/m", "property": "optical response and colour of a metal", "method": {"name": "r²SCAN", "program": "dft", "known_error": "In our tests on 21 metals, its reflectance near 633 nm missed the measured one by 4 percentage points in the median, but by 19 to 28 in copper, TiN and AuAl₂, and in an earlier test by 38 in VN."}, "notes": ["The spectrum is that of independent particles, without local fields or spin–orbit coupling. The free electrons' damping isn't calculated, but taken as 0.1 eV. The transitions between bands are smeared by 0.1 eV, and their lifetimes, which would smooth peaks and dips, are left out.", "A reflectance is a flat surface's at normal incidence, and the colour is that of its mirror reflection in daylight. They and ε are means over polarisations. The film is free-standing and has that mean ε, and the sunlight is AM1.5G. The sphere is far smaller than the wavelength, and a value for a range is a mean over photon energy.", "The lowest plasmon is taken as the first energy at which ε₁ rises through zero with an ε₂ under 2, or under 5 if that zero is sharp. The strongest peak of energy loss can lie far higher. Over 8 eV ε₁ often grazes zero, so the plasmon can be many eV wide, and another zero could have counted. Its energy hasn't been tested against measurement."], "values": {"unscreened_plasma_energy_of_free_electrons_eV": 3.44, "least_unscreened_plasma_energy_over_polarisations_eV": 3.13, "polarisation_of_plasmon_and_onset": "in the direction in which the crystal conducts best", "lowest_plasmon_eV": 17.79, "interband_onset_eV": null, "reflectance_percent": {"450 nm": 51, "550 nm": 51, "633 nm": 56, "650 nm": 56}, "permittivity_at_633_nm": {"ε1": 2.5, "ε2": 24}, "interband_ε2": {"0.5 eV": 31, "0.75 eV": 24, "1 eV": 20, "1.25 eV": 24, "1.5 eV": 28, "2 eV": 23, "3 eV": 15, "5 eV": 9.8}, "colour_CIELAB": {"L*": 77, "a*": 3, "b*": 1, "C*": 3}, "sunlight_absorbed_by_an_opaque_piece_percent": 47, "daylight_through_a_10_nm_film_percent": 23, "width_of_hyperbolic_range_eV": 0.0, "absorption_of_a_small_sphere_in_water_um2_per_um3": {"400 to 700 nm": 13, "700 to 1350 nm": 4.0}, "mean_interband_ε2_from_800_to_2500_nm": 24}, "structure": {"cell": {"a": 9.696, "b": 4.138, "c": 6.523, "beta": 91.92}, "sites": [["Sc", "4i", 0.075, 0, 0.2579], ["Pt", "4i", 0.2084, 0, 0.7279], ["Al", "4i", 0.3615, 0, 0.0507], ["Si", "4i", 0.3789, 0, 0.4501]], "relaxed_in": "r²SCAN", "starting_structure": "a calculated one from the Open Quantum Materials Database"}, "ground_state": {"method": "r²SCAN", "program": "dft", "energy_above_hull_meV_per_atom": 71, "magnetic_order": "none"}, "notes_on_the_results": {"notes": ["The free electrons' plasma energy is 3.44 eV (3.8 at 19° from a, 3.4 along b and 3.1 at 21° from c). The plasmon is given for light polarised in the direction in which the crystal conducts best. That polarisation's ε₁ first rises through zero at 0.67 eV, but with an ε₂ of 29 that is too damped to count as a plasmon. The lowest zero that is sharp, or has little loss, is the plasmon at 17.79 eV.", "Up to 8 eV, the mean ε₂ of the transitions between bands has a local peak of 28 at 1.5 eV. For light polarised in the direction in which the crystal conducts best, the ε₂ of the transitions between bands is already over 1 at 0.3 eV, the lowest energy that is looked at, so no onset is given. A clear window, in which it stays under 1 just above the plasmon, is looked for only where the plasmon lies under 5 eV.", "At 633 nm, by axis, ε is −4.2 + 23i at 41° from a, 2.5 + 21i along b and 9.4 + 27i at 43° from c. Depending on the polarisation, the reflectance runs from 53 to 59%, a contrast of 6 points.", "The absorption of a small sphere of it in water has no strong, clear peak between 0.5 and 5 eV, but rises to 50 μm² per μm³ by 5 eV. The sphere's plasmon needs ε₁ near −3.5 and a small ε₂.", "From 1.63 eV to 5.91 eV, ε₁ is negative for one polarisation and positive for another, and that is the widest of several such stretches. But to count as hyperbolic it has to be larger in size than ε₂ in both, and no such range is 0.05 eV wide. Within that stretch it comes nearest at 4.95 eV, where ε is −2.0 + 9.1i nearly perpendicular to the ab plane and 2.0 + 9.3i at 10° from a."]}, "run_times": {"this_property": ["r²SCAN single point with independent-particle optics (8 atoms, 540 k-points, 270-point k-mesh for the optics, 97 bands, k·p interpolation between the k-points): 2.1 min on 4 vCPUs (Intel Xeon)."]}}